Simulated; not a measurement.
{"formula": "Y4AuO7", "space_group": "C2/m", "property": "relaxed structure and formation energy", "method": {"name": "r²SCAN", "program": "dft", "known_error": "On oxides and halides in our tests, it missed measured formation enthalpies by 0.07 eV per atom and volumes by 1% on average. Its competing phases and elements may have used any of our builds. Put on one zero, their energies agreed within 0.13 meV per atom in nine of ten, but about one magnetic run in fifty ended in another state."}, "notes": ["The values with spin–orbit coupling rest on a further run, with no atom moved. All the others leave it out.", "The hull is built from a list of measured and predicted phases of these elements, in the same method. Most of those were relaxed by a learned potential and then loosely by DFT, which in a few left the potential's cell as it was.", "In our tests the cohesive energies of 22 transition metals missed by 0.4 eV per atom on average, and a compound carries its elements' errors in proportion.", "The states at the Fermi level are averaged over about 0.1 eV.", "A label such as Y1 counts that element's sites, in the structure's order.", "The formation energy is relative to hcp Y (ferromagnetic in r²SCAN, unlike the real metal; the moments lower that metal by about 40 meV per Y atom), fcc Au and O₂ molecules.", "Our list of phases has no other structure of this formula, so none was compared."], "values": {"formation_energy_eV_per_atom": -3.107, "energy_above_hull_meV_per_atom": 174, "cohesive_energy_eV_per_atom": 6.42, "band_gap_eV": 0.0, "states_at_fermi_level_per_eV_per_atom": 0.04, "unenhanced_sommerfeld_coefficient_mJ_per_K2_per_mol_of_atoms": 0.1, "density_g_per_cm3": 6.7, "volume_Å3_per_atom": 13.73, "magnetic_order": "none", "formation_energy_with_spin_orbit_eV_per_atom": -3.11, "band_gap_with_spin_orbit_eV": 0.0, "states_at_fermi_level_with_spin_orbit_per_eV_per_atom": 0.04, "dimensions_of_bonding": 3, "is_polar": false, "nearest_neighbours_Å": {"Au–O": 2.05, "Y–O": 2.2}, "neighbours": {"Y1": "7 O (5 at 2.20 to 2.35 and 2 at 2.78 Å) and 2 Au at 3.12 Å [1 more O at 3.42 Å]", "Y2": "8 O (5 at 2.25 to 2.32 and 3 at 2.80 to 2.99 Å) [YO₈ cube]", "Au": "4 O (2 at 2.05 and 2 at 2.06 Å) and 4 Y at 3.12 Å [AuO₄ square]", "O1": "2 Au at 2.05 Å (180° apart) and 4 Y (2 at 2.35 and 2 at 2.99 Å)", "O2": "1 Au at 2.06 Å and 5 Y (1 at 2.21, 2 at 2.78 and 2 at 2.80 Å)", "O3 and O4": "4 Y at 2.20 to 2.32 Å"}, "shortest_distances_of_other_pairs_Å": {"Y–Y": 3.53}, "lowest_mixture_of_other_formulas": [{"formula": "Y3AuO6", "space_group": "P-1", "share_of_atoms": 0.556, "formation_energy_eV_per_atom": -3.003, "structure_is_by_analogy": true}, {"formula": "Y2O3", "space_group": "Ia-3", "share_of_atoms": 0.417, "formation_energy_eV_per_atom": -3.871, "structure_is_from": "the Materials Project"}, {"formula": "Au", "share_of_atoms": 0.028}], "energy_above_that_mixture_meV_per_atom": 174}, "structure": {"cell": {"a": 12.364, "b": 4.09, "c": 9.011, "beta": 133.69}, "sites": [["Y", "4i", 0.2475, 0, 0.8338], ["Y", "4i", 0.4092, 0, 0.5943], ["Au", "2a", 0, 0, 0], ["O", "2b", 0, 0.5, 0], ["O", "4i", 0.0928, 0, 0.8784], ["O", "4i", 0.2002, 0, 0.5496], ["O", "4i", 0.3616, 0, 0.3039]], "relaxed_in": "r²SCAN", "before_relaxation": {"source": "a guess, made by putting other elements into a structure that a learned potential had relaxed, and scaling its cell", "space_group": "C2/m", "cell": {"a": 12.861, "b": 3.931, "c": 8.995, "beta": 132.91}, "sites": [["Y", "4i", 0.2539, 0, 0.8455], ["Y", "4i", 0.4169, 0, 0.6159], ["Au", "2a", 0, 0, 0], ["O", "2b", 0, 0.5, 0], ["O", "4i", 0.085, 0, 0.8957], ["O", "4i", 0.2031, 0, 0.5541], ["O", "4i", 0.3673, 0, 0.3021]]}}, "notes_on_the_results": {"notes": ["DFT reaches this structure both by itself and after a learned potential has taken the relaxation's first steps. No distortion of lower symmetry was looked for, except any that an order of spins or orbitals brings, so the crystal may be unstable against one.", "Through its 7 O, Y1 shares a face with 1 Y, edges with 9 Y and 2 Au, and corners with 3 Y and 1 Au. Through its 8 O, Y2 shares a face with 1 Y, edges with 10 Y and 2 Au, and corners with 3 Y. Through its 4 O, Au shares edges with 8 Y, and corners with 2 Y and 2 Au (Au–O–Au 180°).", "No lower state came from starting with parallel or opposed spins.", "Its Fermi level lies about 2.2 eV above a gap of about 0.4 eV, with 1 electron between them for every 12 atoms, and about 0.9 eV below a gap of about 0.6 eV, with 1 hole between them for every 12 atoms."]}, "run_times": {"relaxation_and_ground_state": ["The learned potential PET-MAD, first guess at the structure, which DFT may not use (12 atoms): 15 s on 4 vCPUs (AMD EPYC).", "r²SCAN single point, 6 runs (12 atoms): from 12 s (144 k-points, light settings) to 22 s (144 k-points, spin-polarised, light settings) on 4 vCPUs (AMD EPYC), summing to 92 s.", "r²SCAN single point, 5 runs: from 11 s (24 atoms, 72 k-points, spin-polarised, light settings) to 19 s (24 atoms, 80 k-points, spin-polarised, light settings) on 16 vCPUs (AMD EPYC), summing to 72 s.", "r²SCAN relaxation, 2 runs (12 atoms, 6 steps): 8 s (81 k-points) and 12 s (225 k-points) on 16 vCPUs (AMD EPYC).", "r²SCAN single point with band energies (12 atoms, 300 k-points, bands at 368 k-points): 15 s on 16 vCPUs (AMD EPYC).", "r²SCAN single point with density of states (12 atoms, 144 k-points, 1,152-point k-mesh for the density of states): 11 s on 16 vCPUs (AMD EPYC).", "r²SCAN+SOC single point with density of states (12 atoms, 144 k-points, 1,152-point k-mesh for the density of states): 37 s on 16 vCPUs (AMD EPYC).", "Together these used 48 vCPU-minutes."]}}